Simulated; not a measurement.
{"series": "The prismatic ⟨a⟩ edge dislocation, in its lowest form found, in hcp crystals", "what_changes": "the host", "about": "These values are gathered from the members' own records, and the series may have further members that aren't given here. A pair of members is compared in the methods that have both. The methods disagree on it if two put it in opposite orders, each by more than any stated margin, and it's otherwise too close to tell if one is within that margin. Signs are counted likewise. A percentage is null where the mean size is within the margin. Agreement between methods doesn't show that they're right.", "quantities": [{"quantity": "the excess energy in that array, in eV for each Å of line", "methods_and_checks": ["Plane-wave PAW DFT, on periodic arrays of dislocations 1 to 4 nm apart. PBEsol relaxed the structures, or RPBE those of Fe, Co and Ni, and the other methods are single points. Three cores were compared with electron micrographs, within a check that failed on semiconductors. r²SCAN makes Al's Lomer core compact, as seen. In PBEsol, Ti's prismatic edge is 7% too narrow, and the partials of Al's 60° dislocation are 24% too far apart (18–36% by other fits, with 30% allowed). Energies, bond lengths and all other cores, including every bcc one, are unchecked."], "members": [{"member": "Co", "note": "r²SCAN wrongly puts fcc cobalt below hcp, so its value is the least sure where atoms have restacked.", "RPBE": 0.968, "r²SCAN": 0.867}, {"member": "Ru", "PBEsol": 2.271, "r²SCAN": 2.192, "RPBE": 2.007}, {"member": "Ti", "PBEsol": 0.661, "RPBE": 0.689}, {"member": "Hf", "PBEsol": 0.89, "r²SCAN": 0.975, "RPBE": 0.905}, {"member": "Zr", "PBEsol": 0.634, "r²SCAN": 0.756, "RPBE": 0.704}], "agreement": {"margin": 0.005, "r²SCAN against RPBE": {"on_each_member's_sign": {"agree": 4, "disagree": 0}, "on_each_pair's_order": {"agree": 5, "disagree": 1}, "mean_difference": 0.0515, "mean_absolute_difference_as_percent_of_the_mean_size": 8.9, "mean_absolute_difference_in_changes_between_members_as_percent_of_their_mean_size": 22.1}, "PBEsol against RPBE": {"on_each_member's_sign": {"agree": 4, "disagree": 0}, "on_each_pair's_order": {"agree": 5, "disagree": 1}, "mean_difference": 0.0377, "mean_absolute_difference_as_percent_of_the_mean_size": 8.8, "mean_absolute_difference_in_changes_between_members_as_percent_of_their_mean_size": 24.4}}}]}